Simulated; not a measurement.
{"formula": "LaMg3Bi3", "space_group": "R-3", "property": "effective masses", "method": {"name": "r²SCAN+rVV10 without spin–orbit coupling or phonons, as the bare bands' conductivity masses, averaged over each edge's carriers at 300 K", "program": "The DFT code and BoltzTraP2 26.3.1", "known_error": "In our tests on two lead chalcogenides, of whose gaps spin–orbit coupling takes much, masses without it were about four times the measured ones or more."}, "notes": ["A carrier's mass is the harmonic mean over directions.", "The distance to the next band is the least at one k-point, among the states within 0.1 eV of the edge.", "Coordinates of k are in the reciprocal axes of the conventional cell.", "The remaining notes are on the crystal's structure and ground state.", "Without spin–orbit coupling, the gap in r²SCAN+rVV10 of a compound of Pb, Bi or Po can be far wider than the real one, as it is in PbTe and Bi₂Te₃.", "With spin–orbit coupling a gap in r²SCAN+rVV10 is usually too narrow, so it needn't be nearer the real one than the gap without."], "caution": "Some of these results are doubtful; see the notes after them.", "structure": {"cell": {"a": 8.25, "c": 22.95}, "sites": [["La", "6c", 0, 0, 0.1663], ["Mg", "18f", 0.0022, 0.3343, 0.6235], ["Bi", "18f", 0.0014, 0.3319, 0.42]], "relaxed_in": "r²SCAN+rVV10", "starting_structure": "a guess, made by putting other elements into another crystal's structure, and relaxing or resizing it with learned potentials"}, "values": {"electron_mass_mₑ": 0.58, "electron_masses_by_direction_mₑ": {"in the ab plane": 0.39, "along c": 8.2}, "electron_density_of_states_mass_mₑ": 3.3, "effective_density_of_conduction_states_at_300_K_per_cm3": 1.5e+20, "conduction_bottom_at": "near k = (0, 0.5, 0.6)", "distance_to_the_next_conduction_band_eV": 0.08, "hole_mass_mₑ": 0.43, "hole_masses_by_direction_mₑ": {"in the ab plane": 0.91, "along c": 0.21}, "hole_density_of_states_mass_mₑ": 0.94, "effective_density_of_valence_states_at_300_K_per_cm3": 2.3e+19, "valence_top_at": "Γ", "distance_to_the_next_valence_band_eV": 0.0}, "ground_state": {"method": "r²SCAN+rVV10", "program": "dft", "energy_above_hull_meV_per_atom": 0, "magnetic_order": "none"}, "notes_on_the_results": {"notes": ["Spin–orbit coupling, which is left out, takes much of HSE06's gap, so the real masses may be far from these, and even several times lighter."]}, "run_times": {"this_property": ["r²SCAN+rVV10 single point with band energies, 6 runs (14 atoms, 25 k-points): from 6 s (bands at 23 k-points) to 33 s (bands at 271 k-points) on 16 vCPUs (AMD EPYC), summing to 2.5 min.", "r²SCAN+rVV10 single point with band energies (14 atoms, 25 k-points, bands at 1 k-point): 7 s on 4 vCPUs (AMD EPYC).", "BoltzTraP2, band interpolation and Boltzmann transport (14 atoms, 6 bands, 707 irreducible k-points): 26 s on 4 vCPUs (AMD EPYC).", "Together these used 42 vCPU-minutes."]}}